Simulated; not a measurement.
{"material": "amorphous SiO₂/largely crystalline HfO₂ with an oxide layer of 50% Ac and 50% P", "family": "dipole layers between amorphous silica and largely crystalline hafnia", "design": {"dopant": "P", "codopant": "Ac", "share": 50}, "added_cations_1e14_per_cm2": {"Ac": 3.63, "P": 3.63}, "method": "Learned potentials made this structure. NEP89 quenched the two films, and PET-MAD relaxed them, and then, with every mass set to 25 u, melted the middle of the stack at 5000 K, held it at 3200 K for 4.5 ps, cooled it to 1400 K in 9 ps and then to 100 K, and relaxed it. r²SCAN at 500 eV (PAW, Γ point, dipole correction) then relaxed it for up to 12 steps, towards 0.12 eV/Å. Atoms tagged 0 stayed where the potentials put them, and those tagged 2 moved as one body. The undoped stacks' and crystalline oxides' values were calculated beforehand in the DFT code, with the same PAW files. A threshold shift is the vacuum step of a blank, which is the same stack with a layer of HfO₂, less this stack's. In trials with P alone, no chain of bonds joined the silica to the hafnia in 3 of 16 cells. The shift of such a cell is that of two separate faces with the oxide between them, and not of a bonded gate stack.", "check_against_measurements": "This method missed its check: for six elements, differences between mean shifts were 0.32 V off, where 0.25 was allowed and predicting no change gives 0.44. That supports a large change's direction, and not its size. The other quantities are unchecked. No measured shift was compared for Ac. No measured shift was compared for P.", "limits": "There is no silicon channel, gate metal or fixed charge, and the layer was put at the interface by hand. The potentials have no explicit long-range electrostatics. PET-MAD's energies favour large dipoles more than r²SCAN's do, so it probably exaggerates differences between layers. The slab's free faces can set its gap. The melt's height is fixed by an assumed volume for each oxide, which the added thickness mostly repeats.", "note": "This is one small glass. Its step scatters from glass to glass by 0.6 to 1.2 V, depending on the layer, so only the mean of many is a prediction. A state's shares are as the DFT code divides it among the atoms, and another division would give other shares.", "zero_of_the_shifts": "The blank only adds HfO₂ to HfO₂, which should shift nothing, yet its vacuum step lies 0.26 ± 0.05 V from that of the stack with no layer, for an unknown cause. So the zero of these shifts is unsure by about that much, and those from the blank were mostly more negative than the measured ones.", "threshold_shift_of_all_cells_V": {"mean": -0.328, "standard_error": 0.091, "cells": 127, "mean_from_the_stack_with_no_layer": -0.067}, "r2SCAN": {"vacuum_step_hafnia_less_silica_eV": -2.122, "slab_gap_eV": 3.26, "highest_filled_state_shares": {"Si": 0.05, "O": 0.94, "Hf": 0.0, "Ac": 0.01, "P": 0.0}, "lowest_empty_state_shares": {"Si": 0.0, "O": 0.4, "Hf": 0.6, "Ac": 0.0, "P": 0.0}, "threshold_shift_V": 0.704, "largest_force_left_eV_per_angstrom": 0.102, "dopants": {"Ac": {"effective_coordination_number": 5.52, "oxygen_bond_angstrom": 2.519, "share_of_its_oxygens_on_Si": 0.38, "share_of_its_oxygens_on_Hf": 0.33}, "P": {"effective_coordination_number": 3.87, "oxygen_bond_angstrom": 1.536, "share_of_its_oxygens_on_Si": 0.07, "share_of_its_oxygens_on_Hf": 0.4}}, "Si_O_Si_bridges": 44, "oxygens_on_one_Si": 8, "O_O_bonds": 0}, "structure_from_the_learned_potentials": {"cell_angstrom": [10.5, 10.5, 30.0], "elements": "Si O O Si Si Si Si O O Si Si O Si O O O O O O Si O O Si O O O O Si O Si O Si O O O O O O Si O O O Si O Si O Si Si O Si O Si Si O O Si O O O O O O O Si O Si O O O O O O O O O Hf Hf Hf O O O Hf O Hf O Hf O Hf Hf Hf O O O Hf O O Hf Hf O O Hf Hf O O O Hf O O Hf O O Hf O O O O O Hf Hf O O Hf O O Hf O O Hf Hf O O O O O O O O O O O Hf O O O O O Ac O O O O P O O Ac O O O O O Ac P O O P P Ac O", "tags": "000110000011010101110110011001011111011101001111100011011110010010101010121212222212222122112112112121211122111211212122112212222111211211211122111111111111111111111111", "positions_angstrom": [[0.76, 0.581, 5.867], [4.452, 4.374, 8.033], [8.65, 3.185, 6.756], [3.53, 3.454, 12.044], [9.721, 4.538, 10.559], [4.683, 7.5, 6.566], [5.706, 1.906, 5.96], [0.191, 9.733, 6.574], [2.17, 0.05, 5.214], [8.631, 1.666, 6.167], [6.538, 6.944, 10.714], [3.228, 8.825, 10.019], [9.533, 9.768, 7.716], [0.311, 3.562, 11.251], [4.379, 6.017, 5.954], [2.474, 4.671, 12.431], [1.183, 1.844, 6.792], [1.5, 0.015, 11.0], [5.922, 5.452, 11.08], [7.712, 2.212, 15.752], [5.341, 3.475, 5.695], [5.731, 10.304, 9.447], [5.674, 3.703, 14.179], [3.704, 10.429, 7.47], [3.813, 7.754, 7.922], [4.19, 10.348, 11.709], [6.798, 10.296, 11.927], [9.352, 4.511, 7.36], [2.787, 3.875, 6.056], [1.23, 3.578, 12.581], [4.206, 8.718, 5.576], [7.214, 5.183, 12.081], [10.199, 10.153, 9.134], [8.33, 4.273, 11.355], [6.654, 8.066, 17.442], [7.359, 1.739, 17.346], [7.197, 1.58, 5.417], [5.588, 8.183, 10.946], [3.301, 4.31, 9.176], [7.654, 6.794, 11.956], [8.646, 0.603, 7.409], [3.836, 3.538, 10.479], [1.56, 3.396, 7.004], [2.054, 3.38, 8.549], [2.865, 7.476, 9.218], [0.549, 3.53, 14.018], [0.484, 7.423, 10.934], [3.024, 10.346, 10.567], [1.231, 7.537, 9.496], [7.62, 7.162, 7.715], [9.89, 1.242, 5.174], [4.726, 0.668, 8.5], [5.605, 9.827, 11.035], [2.364, 2.317, 12.514], [8.622, 8.436, 7.712], [10.41, 10.265, 10.734], [7.195, 6.887, 9.247], [3.523, 1.041, 9.567], [4.855, 3.172, 12.876], [9.582, 4.357, 8.956], [0.354, 4.46, 6.725], [9.996, 8.684, 11.175], [4.675, 0.869, 5.24], [4.265, 4.461, 6.409], [9.561, 0.641, 11.72], [3.661, 10.243, 5.844], [3.06, 5.884, 9.581], [8.454, 5.859, 7.131], [10.209, 6.034, 10.944], [5.608, 1.663, 7.576], [6.865, 4.656, 13.551], [6.298, 7.531, 6.828], [2.579, 5.072, 19.891], [6.614, 1.559, 24.824], [7.7, 8.497, 20.698], [5.176, 1.558, 23.298], [6.324, 1.619, 19.228], [10.432, 5.054, 23.294], [6.289, 10.307, 23.011], [9.059, 5.052, 24.762], [3.763, 6.814, 22.819], [10.426, 1.558, 23.295], [9.94, 5.019, 21.06], [5.174, 8.559, 23.304], [3.761, 10.311, 22.816], [7.762, 10.306, 24.396], [9.021, 3.298, 22.811], [3.76, 6.769, 20.7], [7.764, 6.806, 24.396], [7.765, 3.303, 24.394], [2.444, 2.296, 17.122], [7.602, 10.279, 18.925], [3.803, 8.563, 24.776], [1.396, 1.54, 18.522], [7.654, 3.673, 19.461], [9.014, 6.808, 22.812], [3.616, 10.404, 20.586], [8.842, 10.299, 20.679], [1.362, 8.558, 24.823], [2.438, 8.357, 20.56], [2.512, 6.808, 24.401], [9.198, 3.061, 20.727], [6.298, 3.306, 23.003], [10.194, 1.406, 21.218], [4.985, 1.567, 21.13], [3.857, 3.324, 20.645], [1.048, 3.306, 23.003], [6.62, 5.054, 24.824], [1.01, 8.743, 19.221], [6.383, 2.406, 14.861], [4.931, 8.604, 21.136], [2.514, 3.306, 24.397], [6.604, 4.949, 17.583], [0.145, 3.086, 19.225], [1.041, 6.808, 23.01], [0.032, 6.929, 19.303], [1.039, 10.309, 23.01], [0.707, 5.033, 18.949], [2.51, 10.309, 24.4], [9.055, 8.558, 24.766], [7.585, 6.173, 19.574], [6.156, 8.574, 19.328], [3.805, 1.558, 24.772], [3.77, 3.304, 22.815], [9.07, 6.951, 20.743], [6.29, 6.809, 23.012], [1.368, 5.055, 24.823], [10.426, 8.559, 23.296], [5.181, 5.055, 23.299], [8.875, 8.794, 16.622], [10.055, 7.396, 13.931], [10.225, 8.664, 21.129], [9.011, 10.309, 22.809], [4.847, 5.07, 21.223], [7.72, 1.567, 20.71], [6.615, 8.557, 24.826], [1.39, 5.135, 17.182], [3.664, 7.429, 16.486], [1.362, 1.561, 24.825], [2.341, 10.27, 18.946], [8.882, 0.153, 17.28], [2.534, 1.813, 20.341], [3.808, 5.057, 24.768], [9.055, 1.553, 24.769], [0.181, 0.954, 16.924], [0.748, 9.601, 13.81], [8.451, 9.688, 13.305], [5.106, 10.379, 19.193], [1.869, 7.566, 14.826], [1.459, 7.583, 12.321], [10.142, 10.274, 19.061], [7.712, 4.975, 18.573], [8.47, 0.812, 15.328], [9.156, 5.044, 18.03], [9.977, 5.299, 15.547], [8.7, 3.431, 15.721], [2.767, 9.749, 15.795], [4.907, 3.06, 18.979], [1.408, 8.214, 17.26], [4.688, 4.412, 15.188], [4.154, 5.153, 17.263], [2.506, 8.312, 16.161], [4.797, 7.044, 19.082], [6.932, 8.742, 15.028], [7.548, 8.001, 16.181], [0.879, 8.095, 13.698], [1.667, 1.299, 15.036], [7.981, 6.601, 15.851]]}, "structure_after_r2SCAN": {"cell_angstrom": [10.5, 10.5, 30.0], "elements": "Si O O Si Si Si Si O O Si Si O Si O O O O O O Si O O Si O O O O Si O Si O Si O O O O O O Si O O O Si O Si O Si Si O Si O Si Si O O Si O O O O O O O Si O Si O O O O O O O O O Hf Hf Hf O O O Hf O Hf O Hf O Hf Hf Hf O O O Hf O O Hf Hf O O Hf Hf O O O Hf O O Hf O O Hf O O O O O Hf Hf O O Hf O O Hf O O Hf Hf O O O O O O O O O O O Hf O O O O O Ac O O O O P O O Ac O O O O O Ac P O O P P Ac O", "tags": "000110000011010101110110011001011111011101001111100011011110010010101010121212222212222122112112112121211122111211212122112212222111211211211122111111111111111111111111", "positions_angstrom": [[0.76, 0.581, 5.867], [4.452, 4.374, 8.033], [8.65, 3.185, 6.756], [3.654, 3.279, 11.955], [9.796, 4.458, 10.546], [4.683, 7.5, 6.566], [5.706, 1.906, 5.96], [0.191, 9.733, 6.574], [2.17, 0.05, 5.214], [8.631, 1.666, 6.167], [6.558, 6.874, 10.704], [3.235, 8.763, 10.041], [9.533, 9.768, 7.716], [0.402, 3.451, 11.171], [4.379, 6.017, 5.954], [2.579, 4.454, 12.418], [1.183, 1.844, 6.792], [1.533, -0.07, 10.983], [5.985, 5.364, 11.049], [7.8, 1.922, 15.639], [5.341, 3.475, 5.695], [5.724, 10.257, 9.409], [5.772, 3.469, 14.047], [3.704, 10.429, 7.47], [3.813, 7.754, 7.922], [4.244, 10.276, 11.692], [6.876, 10.174, 11.85], [9.352, 4.511, 7.36], [2.787, 3.875, 6.056], [1.351, 3.328, 12.474], [4.206, 8.718, 5.576], [7.272, 5.101, 12.056], [10.209, 10.141, 9.126], [8.424, 4.21, 11.368], [6.823, 7.706, 17.318], [7.468, 1.406, 17.228], [7.197, 1.58, 5.417], [5.588, 8.099, 10.904], [3.311, 4.296, 9.171], [7.684, 6.729, 11.945], [8.646, 0.603, 7.409], [3.93, 3.487, 10.401], [1.56, 3.396, 7.004], [2.054, 3.38, 8.549], [2.887, 7.441, 9.209], [0.696, 3.167, 13.91], [0.551, 7.338, 10.848], [3.06, 10.292, 10.57], [1.244, 7.482, 9.385], [7.62, 7.162, 7.715], [9.89, 1.242, 5.174], [4.726, 0.668, 8.5], [5.648, 9.75, 10.993], [2.504, 2.101, 12.319], [8.622, 8.436, 7.712], [10.444, 10.196, 10.724], [7.223, 6.853, 9.242], [3.533, 1.012, 9.581], [5.019, 2.941, 12.699], [9.582, 4.357, 8.956], [0.354, 4.46, 6.725], [10.057, 8.585, 11.102], [4.675, 0.869, 5.24], [4.265, 4.461, 6.409], [9.626, 0.532, 11.759], [3.661, 10.243, 5.844], [3.09, 5.861, 9.612], [8.454, 5.859, 7.131], [10.3, 5.944, 10.927], [5.608, 1.663, 7.576], [6.926, 4.504, 13.497], [6.298, 7.531, 6.828], [2.74, 4.66, 19.752], [6.771, 1.138, 24.671], [7.882, 8.092, 20.526], [5.333, 1.136, 23.145], [6.488, 1.216, 19.09], [10.589, 4.632, 23.141], [6.446, 9.885, 22.858], [9.216, 4.63, 24.609], [3.92, 6.392, 22.665], [10.583, 1.136, 23.142], [10.108, 4.609, 20.931], [5.331, 8.138, 23.15], [3.918, 9.89, 22.662], [7.919, 9.885, 24.243], [9.178, 2.876, 22.657], [3.924, 6.347, 20.537], [7.921, 6.384, 24.243], [7.922, 2.881, 24.241], [2.627, 1.965, 17.055], [7.755, 9.905, 18.772], [3.96, 8.142, 24.623], [1.553, 1.146, 18.368], [7.821, 3.275, 19.338], [9.172, 6.386, 22.658], [3.776, 9.993, 20.421], [9.008, 9.889, 20.507], [1.519, 8.137, 24.67], [2.61, 7.934, 20.397], [2.669, 6.386, 24.247], [9.372, 2.651, 20.571], [6.454, 2.884, 22.85], [10.362, 0.988, 21.072], [5.154, 1.156, 20.997], [4.016, 2.914, 20.483], [1.205, 2.884, 22.85], [6.777, 4.632, 24.67], [1.173, 8.345, 19.061], [6.46, 2.183, 14.773], [5.107, 8.18, 21.004], [2.67, 2.884, 24.244], [6.77, 4.523, 17.439], [0.318, 2.677, 19.091], [1.198, 6.386, 22.857], [0.205, 6.524, 19.162], [1.196, 9.887, 22.856], [0.858, 4.631, 18.789], [2.666, 9.887, 24.247], [9.212, 8.136, 24.613], [7.749, 5.77, 19.424], [6.318, 8.167, 19.178], [3.962, 1.137, 24.619], [3.927, 2.883, 22.661], [9.243, 6.537, 20.578], [6.446, 6.387, 22.859], [1.525, 4.634, 24.67], [10.583, 8.137, 23.143], [5.338, 4.634, 23.146], [8.972, 8.502, 16.387], [10.199, 7.1, 13.793], [10.394, 8.252, 20.991], [9.168, 9.887, 22.656], [5.016, 4.651, 21.087], [7.897, 1.159, 20.567], [6.772, 8.135, 24.673], [1.563, 4.785, 17.055], [3.811, 7.078, 16.354], [1.519, 1.14, 24.671], [2.493, 9.873, 18.819], [9.014, -0.179, 17.104], [2.704, 1.399, 20.212], [3.965, 4.635, 24.615], [9.212, 1.131, 24.616], [0.33, 0.606, 16.781], [0.834, 9.341, 13.776], [8.514, 9.379, 13.209], [5.257, 9.967, 19.054], [2.022, 7.282, 14.673], [1.581, 7.46, 12.186], [10.289, 9.848, 18.897], [7.875, 4.566, 18.422], [8.518, 0.503, 15.21], [9.331, 4.634, 17.914], [10.138, 4.97, 15.371], [8.816, 3.11, 15.613], [2.938, 9.417, 15.696], [5.069, 2.649, 18.845], [1.552, 7.859, 17.113], [4.69, 4.121, 14.988], [4.264, 4.747, 17.13], [2.672, 7.976, 16.027], [4.966, 6.633, 18.941], [6.961, 8.331, 14.886], [7.659, 7.642, 16.017], [0.999, 7.846, 13.602], [1.852, 0.977, 14.86], [8.134, 6.25, 15.743]]}, "run_times": ["melt and quench of 2 cells with the learned potential PET-MAD, 64 runs (168 atoms): 2,144 to 7,727 s each on 4 vCPUs (AMD EPYC, Intel Xeon).", "r²SCAN relaxation, 127 runs (168 atoms): 392 to 2,006 s each on 16 vCPUs (AMD EPYC, Intel Xeon).", "HSE06 single point, 4 runs (168 atoms): 931 to 1,715 s each on 16 vCPUs (AMD EPYC, Intel Xeon)."]}